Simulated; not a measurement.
{"formula": "Bi(AsF6)F2", "space_group": "P2_1/m", "property": "band gap under pressure", "method": {"name": "r²SCAN+rVV10, from cells of slightly less and more volume with the shape and atoms relaxed, at 0 K", "program": "dft", "known_error": "In our tests of r²SCAN on nine mostly stiff crystals without moments, the gap's dE/d ln V was on average 1.0 eV from the measured one and its dE/dP 7 meV per GPa, though a soft crystal's error per GPa can be many times that."}, "notes": ["The slopes leave out spin–orbit coupling, which can change them.", "The remaining notes are on the crystal's structure and ground state.", "Without spin–orbit coupling, the gap in r²SCAN+rVV10 of a compound of Pb, Bi or Po can be far wider than the real one, as it is in PbTe and Bi₂Te₃.", "With spin–orbit coupling a gap in r²SCAN+rVV10 is usually too narrow, so it needn't be nearer the real one than the gap without."], "caution": "Some of these results are doubtful; see the notes after them.", "structure": {"cell": {"a": 6.551, "b": 6.007, "c": 7.313, "beta": 109.21}, "sites": [["Bi", "2e", 0.0886, 0.25, 0.4008], ["As", "2e", 0.6837, 0.25, 0.8147], ["F", "2e", 0.4809, 0.25, 0.91], ["F", "2e", 0.5051, 0.25, 0.575], ["F", "2e", 0.8786, 0.25, 0.048], ["F", "2e", 0.9002, 0.25, 0.7224], ["F", "4f", 0.1824, 0.5163, 0.626], ["F", "4f", 0.3067, 0.0383, 0.1907]], "relaxed_in": "r²SCAN+rVV10", "starting_structure": "a guess, made by putting other elements into another crystal's structure, and relaxing or resizing it with learned potentials"}, "values": {"gap_slope_with_pressure_meV_per_GPa": null, "gap_slope_with_log_volume_eV": null, "least_direct_gap_slope_with_log_volume_eV": null, "hydrostatic_bulk_modulus_GPa": null}, "ground_state": {"method": "r²SCAN+rVV10", "program": "dft", "energy_above_hull_meV_per_atom": 0, "band_gap_eV": 5.16, "band_gap_with_spin_orbit_eV": 4.74, "magnetic_order": "none"}, "notes_on_the_results": {"notes": ["Under pressure the cell's shape doesn't follow smoothly, so the numbers that follow may be far off, and don't count as results. With 2% less and more volume (steps of 0.02 in ln V), and the shape and atoms relaxed, the pressure changes by +0.56 and −0.39 GPa, which is a bulk modulus of 23.7 GPa. Each 1% of volume changes a by 1.33%, b by −0.28% and c by 0.24%, and the angles too. The r²SCAN+rVV10 gap changes by −101 meV when squeezed and by +105 meV when stretched, so dE/d ln V is 5.14 eV and dE/dP is −216.6 meV per GPa. The least direct gap changes by −93 meV when squeezed and by +93 meV when stretched, so its dE/d ln V is 4.64 eV and its dE/dP is −195.4 meV per GPa.", "Its elastic constants didn't settle whether the structure is mechanically stable, and these results are for it with its symmetry kept."]}, "run_times": {"this_property": ["r²SCAN+rVV10 relaxation in a fixed cell, 9 runs (20 atoms, 150 k-points): from 14 s (1 step) to 35 s (7 steps) on 16 vCPUs (AMD EPYC), summing to 4.4 min.", "r²SCAN+rVV10 single point with band energies, 3 runs (20 atoms, 36 k-points, bands at 60 k-points): 9 to 12 s each on 16 vCPUs (AMD EPYC), summing to 31 s.", "Together these used 78 vCPU-minutes."]}}